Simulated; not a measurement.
{"formula": "Zr2AgC", "space_group": "R-3m", "property": "relaxed structure and formation energy", "method": {"name": "r²SCAN", "program": "dft", "known_error": "On alloys and other crystals with few anions or none in our tests, it missed measured formation enthalpies by 0.05 eV per atom and volumes by 1.5% on average. Its competing phases and elements may have used any of our builds. Put on one zero, their energies agreed within 0.13 meV per atom in nine of ten, but about one magnetic run in fifty ended in another state."}, "notes": ["A learned potential took the relaxation's first steps, and DFT finished it. No distortion of lower symmetry was looked for, except any that an order of spins or orbitals brings, so the crystal may be unstable against one.", "The hull is built from a list of measured and predicted phases of these elements, in the same method. Most of those were relaxed by a learned potential and then loosely by DFT, which in a few left the potential's cell as it was.", "In our tests the cohesive energies of 22 transition metals missed by 0.4 eV per atom on average, and a compound carries its elements' errors in proportion.", "The states at the Fermi level are averaged over about 0.1 eV.", "The formation energy is relative to ω-Zr (lower in r²SCAN than its usual form), fcc Ag and graphite."], "caution": "Some of these results are doubtful; see the notes after them.", "structure": {"cell": {"a": 3.319, "c": 21.893}, "sites": [["Zr", "6c", 0, 0, 0.2247], ["Ag", "3a", 0, 0, 0], ["C", "3b", 0, 0, 0.5]], "relaxed_in": "r²SCAN", "before_relaxation": {"source": "a calculated one from the Alexandria database", "space_group": "R-3m", "cell": {"a": 3.328, "c": 22.104}, "sites": [["Zr", "6c", 0, 0, 0.2245], ["Ag", "3a", 0, 0, 0], ["C", "3b", 0, 0, 0.5]]}}, "values": {"formation_energy_eV_per_atom": -0.512, "energy_above_hull_meV_per_atom": 73, "cohesive_energy_eV_per_atom": 5.98, "band_gap_eV": 0.0, "states_at_fermi_level_per_eV_per_atom": 0.61, "unenhanced_sommerfeld_coefficient_mJ_per_K2_per_mol_of_atoms": 1.44, "density_g_per_cm3": 7.21, "volume_Å3_per_atom": 17.41, "magnetic_order": "ferromagnetic", "kind_of_order_is_decided_in_this_method": false, "net_moment_μB_per_formula_unit": 0.66, "dimensions_of_bonding": 3, "is_polar": false, "nearest_neighbours_Å": {"Zr–C": 2.3, "Zr–Ag": 3.05}, "neighbours": {"Zr": "3 C at 2.30 Å, 3 Ag at 3.05 Å and 9 Zr (3 at 3.18 and 6 at 3.32 Å)", "Ag": "6 Zr at 3.05 Å and 6 Ag at 3.32 Å [cuboctahedron]", "C": "6 Zr at 2.30 Å [CZr₆ octahedron]"}, "lowest_mixture_of_other_formulas": [{"formula": "Zr6C5", "space_group": "C2/m", "share_of_atoms": 0.55, "formation_energy_eV_per_atom": -0.975, "structure_is_from": "Alexandria"}, {"formula": "ZrAg", "space_group": "P4/nmm", "share_of_atoms": 0.4, "formation_energy_eV_per_atom": -0.123, "structure_is_from": "the Materials Project"}, {"formula": "Ag", "share_of_atoms": 0.05}], "energy_above_that_mixture_meV_per_atom": 73}, "notes_on_the_results": {"notes": ["Through its 3 C, Zr shares edges with 3 Zr, and corners with 9 Zr (Zr–C–Zr 92 to 180°). That count leaves out Ag.", "Another structure of this formula, one from OQMD in space group Cmcm, lies 71 meV per atom below the crystal. That structure has a formation energy of −0.584 eV per atom and 16.9 Å³ per atom, and is listed with 8 atoms in its primitive cell. On its own mesh of k-points, that structure's gap is zero in r²SCAN.", "The magnetic order is undecided, since a rougher run with opposed spins, which are slight within the atomic spheres, ended near or below parallel spins and wasn't followed up. DFT often gives a metal weak moments that the real one lacks, so this one's may not be real."]}, "run_times": {"relaxation_and_ground_state": ["The learned potential PET-MAD, first guess at the structure, which DFT may not use (4 atoms): 15 s on 4 vCPUs (AMD EPYC).", "r²SCAN single point, 8 runs: from 7 s (4 atoms, 196 k-points, spin-polarised) to 27 s (8 atoms, 361 k-points, spin-polarised, light settings) on 4 vCPUs (Intel Xeon), summing to 1.9 min.", "r²SCAN single point, 2 runs (8 atoms, 392 k-points, spin-polarised, light settings): 16 to 26 s each on 16 vCPUs (Intel Xeon).", "r²SCAN relaxation, 3 runs (4 atoms): from 9 s (675 k-points, spin-polarised, 5 steps) to 20 s (3,200 k-points, spin-polarised, 4 steps) on 16 vCPUs (Intel Xeon), summing to 43 s.", "r²SCAN relaxation (4 atoms, 675 k-points, 5 steps): 18 s on 4 vCPUs (Intel Xeon).", "r²SCAN single point with band energies (4 atoms, 3,200 k-points, bands at 319 k-points, spin-polarised): 12 s on 16 vCPUs (Intel Xeon).", "Together these used 36 vCPU-minutes."]}}